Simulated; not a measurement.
{"material": "amorphous Ge₄₀S₂₁Te₂₁Se₁₈", "nominal_atomic_percent": {"Ge": 40.0, "S": 21.0, "Se": 18.0, "Te": 21.0}, "how_its_cells_were_made": "A learned potential (a NEP) cooled 6 melts of about 100 atoms (starting temperature 1200 K) at 0.7 K/ps, under 0.3 GPa, and another, PET-MAD, annealed them. VASP, in r²SCAN+rVV10 without spin, then relaxed each glass's atoms and volume at 0 K. The melts were cooled under a load, which was chosen to bring six trial glasses near their measured densities. So fast a quench leaves more disorder than a real glass has, and the composition may really crystallise or unmix.", "cell": "Number 4 of 6. One cell's values scatter about the glass's.", "atoms_in_the_cell": {"Ge": 40, "S": 21, "Se": 18, "Te": 21}, "structure": {"method": "A learned potential's quench, last relaxed in r²SCAN+rVV10 by our DFT code.", "cubic_cell_side_angstrom": 14.235, "positions_angstrom": {"Ge": [[8.28, 5.31, 6.74], [3.05, 11.42, 12.84], [2.55, 10.25, 2.39], [6.82, 13.19, 8.68], [4.71, 3.45, 3.28], [5.8, 2.8, 13.58], [7.51, 3.79, 10.34], [4.31, 11.96, 5.44], [5.53, 13.79, 11.99], [12.29, 9.41, 11.01], [0.25, 12.66, 12.72], [7.35, 7.83, 1.59], [5.34, 5.09, 0.16], [11.32, 0.48, 3.07], [11.15, 6.16, 0.56], [4.76, 8.04, 13.71], [0.16, 12.58, 4.0], [0.61, 6.42, 5.71], [5.89, 7.18, 9.32], [10.89, 3.63, 9.35], [7.93, 1.85, 2.99], [12.39, 11.77, 11.8], [8.11, 9.98, 9.01], [7.34, 0.04, 4.74], [11.14, 13.12, 4.9], [1.72, 9.82, 5.89], [9.4, 4.14, 3.47], [2.16, 3.93, 3.65], [8.52, 11.61, 12.22], [8.36, 10.83, 5.45], [14.02, 6.12, 12.45], [5.33, 2.72, 7.8], [4.51, 6.86, 6.53], [12.83, 1.24, 10.94], [10.77, 8.53, 14.08], [10.86, 11.53, 1.4], [14.21, 3.15, 10.19], [0.25, 5.88, 1.75], [0.81, 2.78, 6.54], [12.67, 3.56, 6.06]], "S": [[5.85, 5.18, 2.34], [10.72, 2.09, 10.94], [9.28, 5.15, 9.87], [10.66, 12.55, 12.92], [6.85, 7.18, 7.26], [3.88, 7.72, 8.59], [5.37, 9.16, 1.29], [1.34, 11.47, 0.09], [0.5, 7.26, 0.0], [8.94, 11.84, 9.85], [12.38, 6.19, 2.44], [12.87, 4.67, 9.21], [1.91, 12.42, 11.2], [3.46, 6.21, 14.09], [7.38, 2.15, 8.87], [10.43, 8.51, 11.82], [12.69, 5.82, 5.84], [4.96, 12.82, 10.1], [0.84, 8.16, 7.09], [1.1, 3.85, 1.53], [4.78, 12.5, 13.7]], "Se": [[1.55, 1.7, 4.6], [12.57, 9.86, 0.52], [10.62, 2.87, 7.08], [4.39, 1.7, 12.05], [3.45, 9.2, 12.1], [1.51, 6.96, 3.53], [14.09, 7.84, 10.8], [1.95, 4.86, 6.86], [5.44, 4.99, 10.11], [7.97, 3.22, 12.62], [12.08, 4.89, 13.01], [7.02, 8.71, 10.73], [7.81, 14.03, 12.38], [13.29, 13.35, 5.98], [9.27, 4.85, 1.11], [10.92, 10.95, 4.05], [1.36, 4.49, 11.62], [8.92, 9.66, 0.78]], "Te": [[12.07, 2.97, 3.52], [6.93, 6.63, 13.05], [2.21, 11.8, 7.35], [6.42, 3.7, 5.41], [9.53, 6.79, 4.76], [9.93, 8.59, 7.73], [9.46, 0.44, 1.3], [5.66, 1.35, 1.57], [14.06, 0.98, 13.2], [12.09, 10.06, 8.46], [2.7, 12.87, 3.29], [6.21, 10.81, 7.44], [0.08, 9.98, 3.78], [6.83, 12.02, 3.49], [12.6, 13.24, 9.6], [7.34, 8.45, 4.31], [3.96, 9.16, 4.67], [9.22, 13.72, 6.56], [13.28, 13.52, 1.84], [5.22, 0.3, 6.36], [1.58, 1.65, 8.71]]}}, "density": {"method": "The volume that VASP's r²SCAN+rVV10 gave after the learned potential's quench.", "known_error": "It was about 4% under the measured density in 32 chalcogenide glasses and films.", "g_per_cm3": 4.42}, "thermal_conductivity": {"method": "Calculated by the harmonic theory of Allen and Feldman, in r²SCAN+rVV10 without spin, by our plane-wave PAW DFT code. That relaxed the cell's atoms again at its volume, to 0.003 eV/Å, and found its force constants by perturbation theory, at 300 eV and Γ. They were interpolated to 4×4×4 wavevectors, with the long-ranged forces of the Born charges. A mode's diffusivity sums its couplings to the others by the heat flux, and we gave that sum's delta function a Gaussian's standard deviation of 0.43 meV, which is four spacings of the lower half of the modes. The modes have Bose–Einstein statistics, and the structure is frozen at every temperature. Anharmonicity, the long free paths of sound waves, any electrons' heat and a film's interfaces are left out.", "known_error": "It usually reads low, and it failed its check on changes. For about 35 chalcogenide glasses and films at room temperature, it gave a median of about 0.75 of the measured value, and 0.6 to 1.15 for eight in ten. Most bulk selenides read about 0.7, as did Ge₂Sb₂Te₅, the best-measured film, while one laboratory's films and two Te-rich glasses mostly read high. It followed the changes among bulk Ge–Ga–Se glasses, but among like tellurides it did worse than assuming none. Other temperatures are unchecked, and many such glasses soften or crystallise below 600 K.", "at_300_k_w_per_m_k": 0.183, "along_x_y_and_z_at_300_k_w_per_m_k": [0.169, 0.197, 0.182], "by_temperature_w_per_m_k": {"100 K": 0.163, "150 K": 0.174, "200 K": 0.179, "250 K": 0.181, "300 K": 0.183, "400 K": 0.184, "500 K": 0.185, "600 K": 0.185}}, "dielectric_response": {"method": "Perturbation theory in r²SCAN+rVV10 by our DFT code, on one shifted k-point, with the ions' part from the harmonic modes at Γ. One soft mode can dominate that part in a cell.", "known_error": "These weren't checked against measurements, and defect levels in a quenched cell's gap can inflate them. In 99 chalcogenide cells the electronic constant was a median 6% above that of a method in VASP, and the static one 9%. In this cell, the program warned that the k-points may be too few for this response.", "electronic_dielectric_constant": 10.0, "static_dielectric_constant": 16.9, "mean_born_charges_e": {"Ge": 2.36, "S": -1.91, "Se": -1.66, "Te": -1.16}}, "run_times": ["r²SCAN+rVV10 relaxation, perturbation theory with a field and Allen–Feldman sums in our DFT code (100 atoms): 858 s on 16 vCPUs (AMD EPYC)."]}